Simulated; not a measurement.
{"formula": "GdFeO3", "space_group": "Pnma", "property": "permittivity and refractive index", "units": {}, "notes": ["The starting structure is a measured one from the Crystallography Open Database, with 20 atoms in the primitive cell.", "The ground states with a U are in r²SCAN+U (U = 2.5 eV on Fe) and PBE+U (U = 3.5 eV on Fe).", "Each ground state has the lowest of a few collinear magnetic orders, which needn't be the real crystal's.", "A method without structure_from relaxed the crystal itself. Its time sums all of its runs on this crystal, with any search of magnetic orders. A method with structure_from starts from that ground state, whose runs its time leaves out, and so does one with relaxed_again_from, which then relaxes the crystal by its own method. Runs on elements and free atoms, which many crystals share, are mostly left out too. Machines differ, so like runs' times can differ severalfold. K-points are counted before symmetry."], "calculated": {"GGAs": [{"method": "BLYP", "program": "dft", "structure_from": "BLYP", "calculation": "the dielectric response", "magnetic_order_of_its_ground_state": "antiferromagnetic, undecided", "qualified_as": {"refractive index": "of the electrons alone, at long wavelengths", "birefringence": "of the electrons alone, at long wavelengths; in size"}, "caution": "Some of these results are doubtful; see the notes after them.", "values": {"static permittivity": 76.9, "electronic permittivity": 11.7, "refractive index": 3.43, "birefringence": 0.165}, "details": {"static permittivity": "a mean over directions, with 80.9 along a, 76.4 along b and 73.3 along c of the calculated Pnma cell", "electronic permittivity": "a mean over directions, with 12.2 along a, 11.9 along b and 11.1 along c of the calculated Pnma cell", "refractive index": "a mean over directions, with 3.49 along a, 3.45 along b and 3.33 along c of the calculated Pnma cell"}, "vCPU_hours": 13, "longest_run": "BLYP DFPT Γ-point phonons, permittivity and Born charges with their ground state (20 atoms, 180 k-points, 960-point k-mesh for the field's response in a reduced basis, spin-polarised): 24 min on 32 vCPUs (AMD EPYC)", "notes_on_the_results": {"notes": ["In BLYP, whose gaps are usually too narrow, the least direct gap is only 0.57 eV, so the index and the figures that follow from it may be too large."]}}, {"method": "PBE", "program": "dft", "structure_from": "PBE", "calculation": "the dielectric response", "magnetic_order_of_its_ground_state": "antiferromagnetic, undecided", "qualified_as": {"refractive index": "of the electrons alone, at long wavelengths", "birefringence": "of the electrons alone, at long wavelengths; in size"}, "caution": "Some of these results are doubtful; see the notes after them.", "values": {"static permittivity": 59.8, "electronic permittivity": 11.5, "refractive index": 3.38, "birefringence": 0.168}, "details": {"static permittivity": "a mean over directions, with 62.4 along a, 59.3 along b and 57.7 along c of the calculated Pnma cell", "electronic permittivity": "a mean over directions, with 11.9 along a, 11.6 along b and 10.8 along c of the calculated Pnma cell", "refractive index": "a mean over directions, with 3.46 along a, 3.41 along b and 3.29 along c of the calculated Pnma cell"}, "vCPU_hours": 16, "longest_run": "PBE DFPT Γ-point phonons, permittivity and Born charges with their ground state (20 atoms, 180 k-points, 960-point k-mesh for the field's response in a reduced basis, spin-polarised): 30 min on 32 vCPUs (AMD EPYC)", "notes_on_the_results": {"notes": ["In PBE, whose gaps are usually too narrow, the least direct gap is only 0.61 eV, so the index and the figures that follow from it may be too large."]}}, {"method": "PBEsol", "program": "dft", "structure_from": "PBEsol", "calculation": "the dielectric response", "magnetic_order_of_its_ground_state": "antiferromagnetic", "qualified_as": {"refractive index": "of the electrons alone, at long wavelengths", "birefringence": "of the electrons alone, at long wavelengths; in size"}, "caution": "Some of these results are doubtful; see the notes after them.", "values": {"static permittivity": 61.3, "electronic permittivity": 14.4, "refractive index": 3.8, "birefringence": 0.295}, "details": {"static permittivity": "a mean over directions, with 67.1 along a, 61.1 along b and 55.6 along c of the calculated Pnma cell", "electronic permittivity": "a mean over directions, with 14.9 along a, 15.2 along b and 13 along c of the calculated Pnma cell", "refractive index": "a mean over directions, with 3.87 along a, 3.91 along b and 3.61 along c of the calculated Pnma cell"}, "vCPU_hours": 20, "longest_run": "PBEsol DFPT Γ-point phonons, permittivity and Born charges with their ground state (20 atoms, 180 k-points, 1,680-point k-mesh for the field's response in a reduced basis, spin-polarised): 37 min on 32 vCPUs (AMD EPYC)", "notes_on_the_results": {"notes": ["In PBEsol, whose gaps are usually too narrow, the least direct gap is only 0.40 eV, so the index and the figures that follow from it may be too large."]}}, {"method": "revPBE", "program": "dft", "structure_from": "revPBE", "calculation": "the dielectric response", "magnetic_order_of_its_ground_state": "antiferromagnetic, undecided", "qualified_as": {"refractive index": "of the electrons alone, at long wavelengths", "birefringence": "of the electrons alone, at long wavelengths; in size"}, "caution": "Some of these results are doubtful; see the notes after them.", "values": {"static permittivity": 61.8, "electronic permittivity": 10.3, "refractive index": 3.21, "birefringence": 0.137}, "details": {"static permittivity": "a mean over directions, with 63 along a, 61.8 along b and 60.7 along c of the calculated Pnma cell", "electronic permittivity": "a mean over directions, with 10.8 along a, 10.3 along b and 9.9 along c of the calculated Pnma cell", "refractive index": "a mean over directions, with 3.28 along a, 3.21 along b and 3.15 along c of the calculated Pnma cell"}, "vCPU_hours": 19, "longest_run": "revPBE DFPT Γ-point phonons, permittivity and Born charges with their ground state (20 atoms, 168 k-points, 960-point k-mesh for the field's response in a reduced basis, spin-polarised): 35 min on 32 vCPUs (Intel Xeon)", "notes_on_the_results": {"notes": ["In revPBE, whose gaps are usually too narrow, the least direct gap is only 0.74 eV, so the index and the figures that follow from it may be too large."]}}, {"method": "RPBE", "program": "dft", "structure_from": "RPBE", "calculation": "the dielectric response", "magnetic_order_of_its_ground_state": "antiferromagnetic, undecided", "qualified_as": {"refractive index": "of the electrons alone, at long wavelengths", "birefringence": "of the electrons alone, at long wavelengths; in size"}, "caution": "Some of these results are doubtful; see the notes after them.", "values": {"static permittivity": 63.4, "electronic permittivity": 10.0, "refractive index": 3.16, "birefringence": 0.128}, "details": {"static permittivity": "a mean over directions, with 64.2 along a, 63.6 along b and 62.5 along c of the calculated Pnma cell", "electronic permittivity": "a mean over directions, with 10.5 along a, 9.93 along b and 9.65 along c of the calculated Pnma cell", "refractive index": "a mean over directions, with 3.23 along a, 3.15 along b and 3.11 along c of the calculated Pnma cell"}, "vCPU_hours": 16, "longest_run": "RPBE DFPT Γ-point phonons, permittivity and Born charges with their ground state (20 atoms, 180 k-points, 720-point k-mesh for the field's response in a reduced basis, spin-polarised): 31 min on 32 vCPUs (AMD EPYC)", "notes_on_the_results": {"notes": ["In RPBE, whose gaps are usually too narrow, the least direct gap is only 0.78 eV, so the index and the figures that follow from it may be too large."]}}], "GGAs with dispersion forces": [{"method": "PBE+D3", "program": "dft", "structure_from": "PBE+D3", "calculation": "the dielectric response", "magnetic_order_of_its_ground_state": "antiferromagnetic, undecided", "qualified_as": {"refractive index": "of the electrons alone, at long wavelengths", "birefringence": "of the electrons alone, at long wavelengths; in size"}, "caution": "Some of these results are doubtful; see the notes after them.", "values": {"static permittivity": 54.8, "electronic permittivity": 12.1, "refractive index": 3.48, "birefringence": 0.188}, "details": {"static permittivity": "a mean over directions, with 58 along a, 54.3 along b and 52.1 along c of the calculated Pnma cell", "electronic permittivity": "a mean over directions, with 12.6 along a, 12.4 along b and 11.3 along c of the calculated Pnma cell", "refractive index": "a mean over directions, with 3.55 along a, 3.52 along b and 3.36 along c of the calculated Pnma cell"}, "vCPU_hours": 23, "longest_run": "PBE+D3 DFPT Γ-point phonons, permittivity and Born charges with their ground state (20 atoms, 180 k-points, 1,152-point k-mesh for the field's response in a reduced basis, spin-polarised): 43 min on 32 vCPUs (Intel Xeon)", "notes_on_the_results": {"notes": ["In PBE+D3, whose gaps are usually too narrow, the least direct gap is only 0.57 eV, so the index and the figures that follow from it may be too large."]}}, {"method": "revPBE+D3", "program": "dft", "structure_from": "revPBE+D3", "calculation": "the dielectric response", "magnetic_order_of_its_ground_state": "antiferromagnetic, undecided", "qualified_as": {"refractive index": "of the electrons alone, at long wavelengths", "birefringence": "of the electrons alone, at long wavelengths; in size"}, "caution": "Some of these results are doubtful; see the notes after them.", "values": {"static permittivity": 50.5, "electronic permittivity": 11.1, "refractive index": 3.33, "birefringence": 0.162}, "details": {"static permittivity": "a mean over directions, with 52.5 along a, 50.3 along b and 48.7 along c of the calculated Pnma cell", "electronic permittivity": "a mean over directions, with 11.6 along a, 11.2 along b and 10.5 along c of the calculated Pnma cell", "refractive index": "a mean over directions, with 3.41 along a, 3.35 along b and 3.24 along c of the calculated Pnma cell"}, "vCPU_hours": 16, "longest_run": "revPBE+D3 DFPT Γ-point phonons, permittivity and Born charges with their ground state (20 atoms, 180 k-points, 960-point k-mesh for the field's response in a reduced basis, spin-polarised): 31 min on 32 vCPUs (AMD EPYC)", "notes_on_the_results": {"notes": ["In revPBE+D3, whose gaps are usually too narrow, the least direct gap is only 0.67 eV, so the index and the figures that follow from it may be too large."]}}], "meta-GGAs": [{"method": "r²SCAN+D3, with HSE06's ε∞", "program": "dft", "structure_from": "r²SCAN+D3", "calculation": "the dielectric response", "magnetic_order_of_its_ground_state": "antiferromagnetic, undecided", "values": {"static permittivity": 29.6}, "details": {"static permittivity": "a mean over directions, with 29 along a, 29 along b and 30.9 along c of the calculated Pnma cell"}, "vCPU_hours": 33, "longest_run": "HSE06 DFPT permittivity and Born charges with their ground state (20 atoms, 24 k-points, spin-polarised): 17 min on 32 vCPUs (Intel Xeon)", "time_is_shared_with": ["HSE06"]}, {"method": "r²SCAN+D4, with HSE06's ε∞", "program": "dft", "structure_from": "r²SCAN+D4", "calculation": "the dielectric response", "magnetic_order_of_its_ground_state": "antiferromagnetic, undecided", "values": {"static permittivity": 30.1}, "details": {"static permittivity": "a mean over directions, with 29.4 along a, 29.6 along b and 31.4 along c of the calculated Pnma cell"}, "vCPU_hours": 29, "longest_run": "r²SCAN+D4 finite-difference Γ-point phonons with their ground state (20 atoms, 72 k-points, spin-polarised): 16 min on 16 vCPUs (AMD EPYC)", "time_is_shared_with": ["HSE06"]}, {"method": "r²SCAN+rVV10, with HSE06's ε∞", "program": "dft", "structure_from": "r²SCAN+rVV10", "calculation": "the dielectric response", "magnetic_order_of_its_ground_state": "antiferromagnetic, undecided", "values": {"static permittivity": 29.2}, "details": {"static permittivity": "a mean over directions, with 28.6 along a, 28.5 along b and 30.5 along c of the calculated Pnma cell"}, "vCPU_hours": 41, "longest_run": "r²SCAN+rVV10 finite-difference Γ-point phonons with their ground state (20 atoms, 72 k-points, spin-polarised): 37 min on 16 vCPUs (AMD EPYC)", "time_is_shared_with": ["HSE06"]}, {"method": "r²SCAN, with HSE06's ε∞", "program": "dft", "structure_from": "r²SCAN", "calculation": "the dielectric response", "magnetic_order_of_its_ground_state": "antiferromagnetic, undecided", "values": {"static permittivity": 30.8}, "details": {"static permittivity": "a mean over directions, with 30.1 along a, 30.2 along b and 32.2 along c of the calculated Pnma cell"}, "vCPU_hours": 32, "longest_run": "r²SCAN finite-difference Γ-point phonons with their ground state (20 atoms, 72 k-points, spin-polarised): 19 min on 16 vCPUs (AMD EPYC)", "time_is_shared_with": ["HSE06"]}], "functionals with a Hubbard U": [{"method": "PBE+U", "program": "dft", "structure_from": "PBE+U", "calculation": "the dielectric response", "magnetic_order_of_its_ground_state": "antiferromagnetic", "qualified_as": {"refractive index": "of the electrons alone, at long wavelengths", "birefringence": "of the electrons alone, at long wavelengths; in size"}, "values": {"static permittivity": 32.3, "electronic permittivity": 6.62, "refractive index": 2.57, "birefringence": 0.0685}, "details": {"static permittivity": "a mean over directions, with 30.5 along a, 33.4 along b and 33.1 along c of the calculated Pnma cell", "electronic permittivity": "a mean over directions, with 6.81 along a, 6.45 along b and 6.59 along c of the calculated Pnma cell", "refractive index": "a mean over directions, with 2.61 along a, 2.54 along b and 2.57 along c of the calculated Pnma cell"}, "vCPU_hours": 9.4, "longest_run": "PBE+U DFPT Γ-point phonons, permittivity and Born charges with their ground state (20 atoms, 72 k-points, 288-point k-mesh for the field's response in a reduced basis, spin-polarised): 35 min on 16 vCPUs (AMD EPYC)"}, {"method": "PBEsol+U", "program": "dft", "relaxed_again_from": "r²SCAN+U", "calculation": "the dielectric response", "magnetic_order_of_its_ground_state": "antiferromagnetic, undecided", "qualified_as": {"static permittivity": "on the crystal relaxed again in that, with a U of 3.5 eV on Fe", "electronic permittivity": "on the crystal relaxed again in that, with a U of 3.5 eV on Fe", "refractive index": "of the electrons alone, at long wavelengths, on the crystal relaxed again in that, with a U of 3.5 eV on Fe", "birefringence": "of the electrons alone, at long wavelengths, on the crystal relaxed again in that, with a U of 3.5 eV on Fe; in size"}, "values": {"static permittivity": 29.7, "electronic permittivity": 6.77, "refractive index": 2.6, "birefringence": 0.0681}, "details": {"static permittivity": "a mean over directions, with 28.3 along a, 29.9 along b and 30.7 along c of the calculated Pnma cell", "electronic permittivity": "a mean over directions, with 6.97 along a, 6.61 along b and 6.72 along c of the calculated Pnma cell", "refractive index": "a mean over directions, with 2.64 along a, 2.57 along b and 2.59 along c of the calculated Pnma cell"}, "vCPU_hours": 11, "longest_run": "PBEsol+U DFPT Γ-point phonons, permittivity and Born charges with their ground state (20 atoms, 72 k-points, 288-point k-mesh for the field's response in a reduced basis, spin-polarised): 39 min on 16 vCPUs (AMD EPYC)"}, {"method": "r²SCAN+U, with HSE06's ε∞", "program": "dft", "structure_from": "r²SCAN+U", "calculation": "the dielectric response", "magnetic_order_of_its_ground_state": "antiferromagnetic, undecided", "values": {"static permittivity": 25.5}, "details": {"static permittivity": "a mean over directions, with 24.2 along a, 25.7 along b and 26.8 along c of the calculated Pnma cell"}, "vCPU_hours": 34, "longest_run": "r²SCAN+U finite-difference Γ-point phonons with their ground state (20 atoms, 72 k-points, spin-polarised): 17 min on 16 vCPUs (AMD EPYC)", "time_is_shared_with": ["HSE06"]}], "hybrid functionals": [{"method": "B3LYP", "program": "dft", "structure_from": "B3LYP", "calculation": "the dielectric response", "magnetic_order_of_its_ground_state": "antiferromagnetic, undecided", "qualified_as": {"refractive index": "of the electrons alone, at long wavelengths", "birefringence": "of the electrons alone, at long wavelengths; in size"}, "values": {"static permittivity": 33.7, "electronic permittivity": 5.42, "refractive index": 2.33, "birefringence": 0.0487}, "details": {"static permittivity": "a mean over directions, with 32.2 along a, 34.1 along b and 35 along c of the calculated Pnma cell", "electronic permittivity": "a mean over directions, with 5.53 along a, 5.3 along b and 5.43 along c of the calculated Pnma cell", "refractive index": "a mean over directions, with 2.35 along a, 2.3 along b and 2.33 along c of the calculated Pnma cell"}, "vCPU_hours": 40, "longest_run": "B3LYP DFPT Γ-point phonons with their ground state (20 atoms, 3×3×3 k-mesh, spin-polarised): 60 min on 32 vCPUs (AMD EPYC)"}, {"method": "HSE06", "program": "dft", "structure_from": "r²SCAN+U", "calculation": "the dielectric response", "magnetic_order_of_its_ground_state": "antiferromagnetic, undecided", "qualified_as": {"electronic permittivity": "on the structure from r²SCAN+U", "refractive index": "on the structure from r²SCAN+U, of the electrons alone, at long wavelengths", "birefringence": "on the structure from r²SCAN+U, of the electrons alone, at long wavelengths; in size"}, "values": {"electronic permittivity": 5.1, "refractive index": 2.26, "birefringence": 0.042}, "details": {"electronic permittivity": "a mean over directions, with 5.19 along a, 5 along b and 5.12 along c of the calculated Pnma cell", "refractive index": "a mean over directions, with 2.28 along a, 2.24 along b and 2.26 along c of the calculated Pnma cell"}, "vCPU_hours": 8.5, "longest_run": "HSE06 DFPT permittivity and Born charges with their ground state (20 atoms, 24 k-points, spin-polarised): 14 min on 32 vCPUs (Intel Xeon)", "time_is_shared_with": ["r²SCAN+U, with HSE06's ε∞"]}, {"method": "HSE06", "program": "dft", "structure_from": "HSE06", "calculation": "the dielectric response", "magnetic_order_of_its_ground_state": "antiferromagnetic, undecided", "qualified_as": {"refractive index": "of the electrons alone, at long wavelengths", "birefringence": "of the electrons alone, at long wavelengths; in size"}, "values": {"static permittivity": 27.4, "electronic permittivity": 5.1, "refractive index": 2.26, "birefringence": 0.0412}, "details": {"static permittivity": "a mean over directions, with 25.8 along a, 27.8 along b and 28.7 along c of the calculated Pnma cell", "electronic permittivity": "a mean over directions, with 5.19 along a, 5 along b and 5.12 along c of the calculated Pnma cell", "refractive index": "a mean over directions, with 2.28 along a, 2.24 along b and 2.26 along c of the calculated Pnma cell"}, "vCPU_hours": 42, "longest_run": "HSE06 DFPT Γ-point phonons with their ground state (20 atoms, 3×3×3 k-mesh, spin-polarised): 56 min on 32 vCPUs (AMD EPYC)"}, {"method": "HSE06", "program": "dft", "structure_from": "r²SCAN", "calculation": "the dielectric response", "magnetic_order_of_its_ground_state": "antiferromagnetic, undecided", "qualified_as": {"electronic permittivity": "on the structure from r²SCAN", "refractive index": "on the structure from r²SCAN, of the electrons alone, at long wavelengths", "birefringence": "on the structure from r²SCAN, of the electrons alone, at long wavelengths; in size"}, "values": {"electronic permittivity": 5.11, "refractive index": 2.26, "birefringence": 0.0405}, "details": {"electronic permittivity": "a mean over directions, with 5.19 along a, 5.01 along b and 5.11 along c of the calculated Pnma cell", "refractive index": "a mean over directions, with 2.28 along a, 2.24 along b and 2.26 along c of the calculated Pnma cell"}, "vCPU_hours": 5.6, "longest_run": "HSE06 DFPT permittivity and Born charges with their ground state (20 atoms, 24 k-points, spin-polarised): 8.3 min on 32 vCPUs (AMD EPYC)", "time_is_shared_with": ["r²SCAN, with HSE06's ε∞"]}, {"method": "HSE06", "program": "dft", "structure_from": "r²SCAN+rVV10", "calculation": "the dielectric response", "magnetic_order_of_its_ground_state": "antiferromagnetic, undecided", "qualified_as": {"electronic permittivity": "on the structure from r²SCAN+rVV10", "refractive index": "on the structure from r²SCAN+rVV10, of the electrons alone, at long wavelengths", "birefringence": "on the structure from r²SCAN+rVV10, of the electrons alone, at long wavelengths; in size"}, "values": {"electronic permittivity": 5.11, "refractive index": 2.26, "birefringence": 0.0398}, "details": {"electronic permittivity": "a mean over directions, with 5.2 along a, 5.02 along b and 5.12 along c of the calculated Pnma cell", "refractive index": "a mean over directions, with 2.28 along a, 2.24 along b and 2.26 along c of the calculated Pnma cell"}, "vCPU_hours": 6.8, "longest_run": "HSE06 DFPT permittivity and Born charges with their ground state (20 atoms, 24 k-points, spin-polarised): 11 min on 32 vCPUs (AMD EPYC)", "time_is_shared_with": ["r²SCAN+rVV10, with HSE06's ε∞"]}, {"method": "HSE06", "program": "dft", "structure_from": "r²SCAN+D3", "calculation": "the dielectric response", "magnetic_order_of_its_ground_state": "antiferromagnetic, undecided", "qualified_as": {"electronic permittivity": "on the structure from r²SCAN+D3", "refractive index": "on the structure from r²SCAN+D3, of the electrons alone, at long wavelengths", "birefringence": "on the structure from r²SCAN+D3, of the electrons alone, at long wavelengths; in size"}, "values": {"electronic permittivity": 5.11, "refractive index": 2.26, "birefringence": 0.04}, "details": {"electronic permittivity": "a mean over directions, with 5.2 along a, 5.02 along b and 5.12 along c of the calculated Pnma cell", "refractive index": "a mean over directions, with 2.28 along a, 2.24 along b and 2.26 along c of the calculated Pnma cell"}, "vCPU_hours": 9.9, "longest_run": "HSE06 DFPT permittivity and Born charges with their ground state (20 atoms, 24 k-points, spin-polarised): 17 min on 32 vCPUs (Intel Xeon)", "time_is_shared_with": ["r²SCAN+D3, with HSE06's ε∞"]}, {"method": "HSE06", "program": "dft", "structure_from": "r²SCAN+D4", "calculation": "the dielectric response", "magnetic_order_of_its_ground_state": "antiferromagnetic, undecided", "qualified_as": {"electronic permittivity": "on the structure from r²SCAN+D4", "refractive index": "on the structure from r²SCAN+D4, of the electrons alone, at long wavelengths", "birefringence": "on the structure from r²SCAN+D4, of the electrons alone, at long wavelengths; in size"}, "values": {"electronic permittivity": 5.11, "refractive index": 2.26, "birefringence": 0.0403}, "details": {"electronic permittivity": "a mean over directions, with 5.2 along a, 5.02 along b and 5.12 along c of the calculated Pnma cell", "refractive index": "a mean over directions, with 2.28 along a, 2.24 along b and 2.26 along c of the calculated Pnma cell"}, "vCPU_hours": 5.8, "longest_run": "HSE06 DFPT permittivity and Born charges with their ground state (20 atoms, 24 k-points, spin-polarised): 9.1 min on 32 vCPUs (AMD EPYC)", "time_is_shared_with": ["r²SCAN+D4, with HSE06's ε∞"]}, {"method": "HSE06+D3", "program": "dft", "structure_from": "HSE06+D3", "calculation": "the dielectric response", "magnetic_order_of_its_ground_state": "antiferromagnetic, undecided", "qualified_as": {"refractive index": "of the electrons alone, at long wavelengths", "birefringence": "of the electrons alone, at long wavelengths; in size"}, "values": {"static permittivity": 25.0, "electronic permittivity": 5.12, "refractive index": 2.26, "birefringence": 0.0397}, "details": {"static permittivity": "a mean over directions, with 23.7 along a, 25 along b and 26.3 along c of the calculated Pnma cell", "electronic permittivity": "a mean over directions, with 5.2 along a, 5.02 along b and 5.13 along c of the calculated Pnma cell", "refractive index": "a mean over directions, with 2.28 along a, 2.24 along b and 2.26 along c of the calculated Pnma cell"}, "vCPU_hours": 51, "longest_run": "HSE06+D3 DFPT Γ-point phonons with their ground state (20 atoms, 24 k-points, spin-polarised): 78 min on 32 vCPUs (AMD EPYC)"}, {"method": "HSEsol", "program": "dft", "structure_from": "HSEsol", "calculation": "the dielectric response", "magnetic_order_of_its_ground_state": "antiferromagnetic, undecided", "qualified_as": {"refractive index": "of the electrons alone, at long wavelengths", "birefringence": "of the electrons alone, at long wavelengths; in size"}, "values": {"static permittivity": 25.8, "electronic permittivity": 5.19, "refractive index": 2.28, "birefringence": 0.0408}, "details": {"static permittivity": "a mean over directions, with 24.4 along a, 25.8 along b and 27.2 along c of the calculated Pnma cell", "electronic permittivity": "a mean over directions, with 5.27 along a, 5.09 along b and 5.2 along c of the calculated Pnma cell", "refractive index": "a mean over directions, with 2.3 along a, 2.26 along b and 2.28 along c of the calculated Pnma cell"}, "vCPU_hours": 42, "longest_run": "HSEsol DFPT Γ-point phonons with their ground state (20 atoms, 24 k-points, spin-polarised): 64 min on 32 vCPUs (AMD EPYC)"}, {"method": "PBE0", "program": "dft", "structure_from": "PBE0", "calculation": "the dielectric response", "magnetic_order_of_its_ground_state": "antiferromagnetic, undecided", "qualified_as": {"refractive index": "of the electrons alone, at long wavelengths", "birefringence": "of the electrons alone, at long wavelengths; in size"}, "values": {"static permittivity": 27.3, "electronic permittivity": 5.07, "refractive index": 2.25, "birefringence": 0.0406}, "details": {"static permittivity": "a mean over directions, with 25.8 along a, 27.5 along b and 28.6 along c of the calculated Pnma cell", "electronic permittivity": "a mean over directions, with 5.15 along a, 4.97 along b and 5.09 along c of the calculated Pnma cell", "refractive index": "a mean over directions, with 2.27 along a, 2.23 along b and 2.26 along c of the calculated Pnma cell"}, "vCPU_hours": 36, "longest_run": "PBE0 DFPT Γ-point phonons with their ground state (20 atoms, 3×3×3 k-mesh, spin-polarised): 49 min on 32 vCPUs (AMD EPYC)"}]}, "without_a_value": [{"methods": ["the dielectric response, on r²SCANh"], "why": "It ran, and gave no value of this that we count. Its report says: A magnet's response isn't set up here in r²SCANh."}, {"methods": ["the dielectric response, on r²SCAN0"], "why": "It ran, and gave no value of this that we count. Its report says: A magnet's response isn't set up here in r²SCAN0."}, {"methods": ["the dielectric response, on LDA"], "why": "Our set-up doesn't run it: A permittivity needs an insulator, and this crystal has no gap, or almost none. That goes by its ground state in LDA, and not by the real crystal."}]}